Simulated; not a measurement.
{"formula": "SiC", "space_group": "P6_3mc", "property": "infrared spectrum", "method": {"name": "r²SCAN, from the harmonic vibrations at Γ and the Born charges", "program": "our DFT code", "known_error": "In our tests of r²SCAN on 200 measured infrared and Raman lines of 41 crystals, half of the frequencies were within 1.6% and nine in ten within 7%, soft ones worst, but no intensity was compared with a measurement."}, "notes": ["By symmetry, the optical modes are 2E2, seen in Raman spectra alone; A1 + E1, seen in both Raman and infrared spectra; and 2B1, seen in neither.", "The lines are at their harmonic, transverse frequencies. Stability away from Γ wasn't calculated. Intensities are areas, averaged over directions and for a mole of the formula as it's written. A relative one has the largest as 100, and is null where symmetry forbids the line. Brackets give the direction of the field that is absorbed. Only the main shares of the kinetic energy are given. A line with no motion named may still stretch bonds.", "The remaining notes are on the crystal's structure and ground state.", "The gap in r²SCAN is typically 20 to 30% too narrow, by our tests."], "caution": "The crystal's structure or ground state is in some doubt; see the notes after the results.", "values": {"infrared_active_lines": 2, "strongest_line_cm-1": 802, "its_intensity_km_per_mol": 1667, "total_intensity_km_per_mol": 2625, "highest_polar_longitudinal_frequency_cm-1": 979, "lines": [{"frequency_cm-1": 271, "symmetry": "E2", "relative_intensity": null, "raman_active": true, "kinetic_energy": "Si 74%, C 26%"}, {"frequency_cm-1": 605, "symmetry": "B1", "relative_intensity": null, "raman_active": false, "kinetic_energy": "Si 100%"}, {"frequency_cm-1": 764, "symmetry": "E2", "relative_intensity": null, "raman_active": true, "kinetic_energy": "C 74%, Si 26%", "motion": "stretches Si–C"}, {"frequency_cm-1": 773, "symmetry": "A1 (∥ c)", "relative_intensity": 57, "raman_active": true, "kinetic_energy": "C 70%, Si 30%", "motion": "stretches Si–C"}, {"frequency_cm-1": 802, "symmetry": "E1 (⊥ c)", "relative_intensity": 100, "raman_active": true, "kinetic_energy": "C 70%, Si 30%", "motion": "stretches Si–C"}, {"frequency_cm-1": 846, "symmetry": "B1", "relative_intensity": null, "raman_active": false, "kinetic_energy": "C 100%"}]}, "measured": ["Measured: zone-centre LO phonon 968 cm⁻¹ (2H, A1, axial optic, Raman spectroscopy).", "Measured: zone-centre LO phonon 968 cm⁻¹ (2H, 298 K, A1, Raman scattering)."], "structure": {"cell": {"a": 3.075, "c": 5.048}, "sites": [["Si", "2b", "1/3", "2/3", 0], ["C", "2b", "1/3", "2/3", 0.3758]], "relaxed_in": "r²SCAN", "starting_structure": "a measured one from the Crystallography Open Database"}, "ground_state": {"method": "r²SCAN", "program": "our DFT code", "energy_above_hull_meV_per_atom": 0, "magnetic_order": "none"}, "notes_on_the_results": {"notes": ["The Born charges, as means over directions and each element's atoms, are 2.75 for Si and −2.75 for C.", "The remaining notes are on the crystal's structure and ground state.", "Another structure of this formula is level with the crystal within the error of its estimate. The estimate rests on a stored DFT result in VASP's r²SCAN, shifted by a fit to the scale of our DFT code's r²SCAN. Only the shift depends on a structure that a learned potential relaxed."]}, "run_times": {"this_property": ["Our DFT code, r²SCAN DFPT Γ-point phonons, permittivity and Born charges with their ground state (4 atoms, 320 k-points, 384-point k-mesh for the field's response in a reduced basis): 41 s on 4 vCPUs (AMD EPYC)."]}}